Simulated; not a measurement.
{"formula": "K2HfSnTe4", "space_group": "P2/m", "property": "Bader charges", "method": {"name": "r²SCAN+rVV10, with Bader's analysis of the density", "program": "our DFT code", "known_error": "In our tests on over 100 crystals, our DFT code's and VASP's mean charges of an element differed by 0.01 e in the median, and by about 0.3 e at most, in perchlorates, where our DFT code's match a calculation with all the electrons."}, "notes": ["Sites are numbered by element in the order of the structure's list, and are given only where an element's atoms differ by 0.05 e or more.", "A Bader charge is not an oxidation state: in a salt it's usually smaller, and in an alloy it also counts how the atoms share the space.", "Our own script averages the atoms' charges, and gives any maximum of the density on a bond between two like atoms of a non-metal or metalloid to those atoms.", "The values leave out spin–orbit coupling."], "caution": "The crystal's structure or ground state is in some doubt; see the notes after the results.", "values": {"mean_charges_e": {"K": 0.78, "Hf": 1.86, "Sn": 0.77, "Te": -1.05}, "charges_of_unlike_sites_e": {"Te1": -1.08, "Te2": -1.02}, "mean_basin_volumes_Å3": {"K": 22.5, "Hf": 15.8, "Sn": 24.7, "Te": 46.0}}, "structure": {"cell": {"a": 7.781, "b": 4.339, "c": 8.331, "beta": 106.48}, "sites": [["K", "1a", 0, 0, 0], ["K", "1e", 0.5, 0.5, 0], ["Hf", "1f", 0, 0.5, 0.5], ["Sn", "1g", 0.5, 0, 0.5], ["Te", "2m", 0.2165, 0, 0.6992], ["Te", "2n", 0.2415, 0.5, 0.2942]], "relaxed_in": "r²SCAN+rVV10", "starting_structure": "a calculated one from the Alexandria database"}, "ground_state": {"method": "r²SCAN+rVV10", "program": "our DFT code", "energy_above_hull_meV_per_atom": 0, "magnetic_order": "none"}, "notes_on_the_results": {"notes": ["The remaining notes are on the crystal's structure and ground state.", "In r²SCAN+rVV10, a gap as narrow as this crystal's is often half the real one, or less."]}, "run_times": {"this_property": ["Our DFT code, r²SCAN+rVV10 single point with Bader charges (8 atoms, 320 k-points): 18 s on 16 vCPUs (Intel Xeon)."]}}